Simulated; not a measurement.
{"formula": "Y5Fe", "space_group": "C2/m", "property": "magnetic ground state among collinear orders", "method": {"name": "r²SCAN", "program": "dft", "known_error": "On metals of V to Ni other than oxides and halides in our tests, it told rightly whether a magnet has a net moment or is an antiferromagnet in 82 of 96, made strong magnets' net moments 14% too large on average, and gave moments to 13 of 22 that have no magnetic order. Its competing phases and elements may have used any of our builds. Put on one zero, their energies agreed within 0.13 meV per atom in nine of ten, but about one magnetic run in fifty ended in another state."}, "notes": ["The moments are spins alone, and a site's is that within a sphere whose radius is about 0.4 of its atom's shortest bond.", "A label such as Y3 counts that element's sites, in the structure's order.", "r²SCAN puts the magnetic metals Cr, Fe and Co too low in energy beside many of their compounds, so one that has been made can seem unstable, most of all where that element is among its competing phases.", "Plain r²SCAN's moments in the antiferromagnetic metals that we tested were about right where the measured ones are large, but 1 to 2 μB too high where those are about 2 μB or less. Plain r²SCAN also gives moments, small or large, to many metals that have no magnetic order."], "caution": "Some of these results are doubtful; see the notes after them.", "structure": {"cell": {"a": 12.234, "b": 3.6, "c": 8.602, "beta": 111.66}, "sites": [["Y", "2a", 0, 0, 0], ["Y", "4i", 0.3305, 0, 0.206], ["Y", "4i", 0.3706, 0, 0.6303], ["Fe", "2c", 0, 0, 0.5]], "relaxed_in": "r²SCAN", "starting_structure": "a calculated one from the Alexandria database"}, "values": {"magnetic_order": "antiferromagnetic", "kind_of_order_is_decided_in_this_method": true, "net_moment_μB_per_formula_unit": 0.0, "site_moments_μB": {"Y3": [0.28, -0.28], "Fe": [2.49, -2.49]}, "list_of_orders": [{"order": "the ground state's order (spins opposed in none of the Fe–Fe pairs at 3.62 Å, all at 6.41 Å and all at 8.55 Å)", "energy_meV_per_magnetic_atom": -33}, {"order": "spins opposed in none of the Fe–Fe pairs at 3.62 Å, all at 6.41 Å and half at 8.55 Å", "energy_meV_per_magnetic_atom": -7.5}, {"order": "spins opposed in none of the Fe–Fe pairs at 3.62 Å, none at 6.41 Å and all at 8.55 Å", "energy_meV_per_magnetic_atom": -0.8}, {"order": "parallel spins", "energy_meV_per_magnetic_atom": 0}, {"order": "spins opposed in all of the Fe–Fe pairs at 3.62 Å, half at 6.41 Å and none at 8.55 Å", "energy_meV_per_magnetic_atom": 77}]}, "ground_state": {"method": "r²SCAN", "program": "dft", "energy_above_hull_meV_per_atom": 123}, "notes_on_the_results": {"notes": ["By their coarse meshes of k-points, the list's energies can be several meV off.", "Spins are parallel out to 3.60 Å, and opposed in all of the Fe–Fe pairs at 6.38 Å and in none at 7.20 Å.", "This is the lowest state found from ten collinear starts. The list's distances and energies, per Fe, are from rougher runs with fewer k-points, on the structure relaxed from parallel spins. With the two compared states relaxed and with the full k-points, this state lies 77 meV per Fe below parallel spins. The list leaves out further states, from +15.7 up.", "This order ends lower than in the list, after a relaxation that shifts atoms by up to 0.04 Å."]}}